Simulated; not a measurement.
{"formula": "CoIn2GeO6", "space_group": "R3", "property": "phonon spectrum", "method": {"name": "harmonic phonons by finite displacements in r²SCAN+U", "program": "The DFT code for the forces and phonopy 4.13 for the interpolation, with our own scripts for the force constants and sums", "known_error": "In our tests of r²SCAN on magnetic insulators, mostly with a U, the highest optical frequency at Γ, without any longitudinal shift, was typically 1% from the measured one and at worst 35% (17 crystals), and the entropy, which lacks the spins' part, up to 22% too low (4)."}, "notes": ["The force constants are from frozen waves at 8 distinct wavevectors, on a superlattice that is at least 10 Å across.", "Its magnetic state has less symmetry than its space group, as has any distortion that comes with it, which can split modes, and where it makes two kinds of one named point, the softer is listed.", "The LO–TO splitting is from Born charges and ε∞ found by perturbation theory with PBEsol+U, on the crystal as relaxed in PBEsol+U, with a U of 3.32 eV on Co, so the longitudinal modes and the highest frequency are less sure than the rest.", "The optical frequencies at Γ are without the shift of the longitudinal modes.", "The sums over the modes are given whether or not the crystal survives to each temperature, and leave out anharmonicity, thermal expansion and the spins' part.", "An instability between the calculated wavevectors could be missed, as could a weak one to a uniform strain.", "The Debye temperature is that of a Debye spectrum with the same mean frequency, and can lie far from the usual one, which rests on the sound waves.", "The dispersion's lines are in the reciprocal axes of the conventional cell, and run from Γ up to the wave that doubles the primitive cell. A point with * is interpolated, which is least sure for the lowest branches, and can make a real mode imaginary. At ζ = 0 the longitudinal modes have their shift for that direction. The moments make some equivalent directions unlike. Each line is only one of those, and its indices don't say which.", "Wavevectors q are in the reciprocal axes of the conventional cell.", "The remaining notes are on the crystal's structure and ground state.", "In our tests on oxides, the gap in r²SCAN with a U missed measured ones by 0.5 eV on average, and was about as often too wide as too narrow.", "r²SCAN+U can choose the wrong magnetic order, or give one to a crystal that really has none."], "structure": {"cell": {"a": 5.272, "c": 13.888}, "sites": [["Co", "3a", 0, 0, 0], ["In", "3a", 0, 0, 0.2189], ["In", "3a", 0, 0, 0.7239], ["Ge", "3a", 0, 0, 0.5113], ["O", "9b", 0.0212, 0.7274, 0.6026], ["O", "9b", 0.0478, 0.3387, 0.1101]], "relaxed_in": "r²SCAN+U (U = 2.3 eV on Co)", "starting_structure": "a calculated one from the Alexandria database"}, "values": {"has_imaginary_modes": false, "highest_frequency_cm-1": 672, "optical_frequencies_at_gamma_cm-1": [132, 180, 180, 181, 210, 210, 225, 256, 256, 292, 292, 337, 337, 347, 402, 402, 426, 453, 453, 470, 527, 531, 531, 617, 630, 630, 659], "highest_longitudinal_frequency_at_gamma_cm-1": 666, "frequencies_at_zone_boundary_cm-1": {"q = (0, 1/2, 1)": [93, 115, 120, 127, 131, 167, 182, 186, 195, 233, 263, 267, 298, 324, 346, 360, 381, 384, 407, 441, 477, 489, 519, 523, 554, 580, 596, 630, 645, 664], "q = (1/2, 0, 1/2)": [96, 102, 105, 122, 141, 144, 201, 207, 220, 242, 246, 268, 281, 304, 339, 354, 387, 397, 431, 434, 452, 466, 492, 525, 544, 580, 628, 640, 643, 665], "q = (0, 0, 3/2)": [98, 98, 119, 120, 120, 136, 194, 228, 228, 236, 259, 259, 311, 311, 345, 345, 397, 423, 423, 428, 435, 435, 521, 564, 564, 604, 604, 610, 631, 672]}, "dispersion_cm-1": {"(ζ, 0, 0)": {"ζ = 0": [0, 0, 0, 132, 180, 181, 181, 210, 211, 225, 256, 263, 292, 294, 337, 347, 358, 402, 409, 426, 453, 470, 525, 527, 531, 617, 619, 630, 641, 659], "ζ = 3/4*": [84, 92, 120, 133, 143, 153, 183, 196, 218, 241, 262, 266, 297, 312, 341, 360, 377, 391, 422, 443, 454, 478, 503, 537, 553, 581, 615, 626, 642, 667], "ζ = 3/2": [93, 115, 120, 127, 131, 167, 182, 186, 195, 233, 263, 267, 298, 324, 346, 360, 381, 384, 407, 441, 477, 489, 519, 523, 554, 580, 596, 630, 645, 664]}, "(ζ, ζ, 0)": {"ζ = 0": [0, 0, 0, 132, 180, 181, 181, 210, 211, 225, 256, 263, 292, 294, 337, 347, 358, 402, 409, 426, 453, 470, 525, 527, 531, 617, 619, 630, 641, 659], "ζ = 1/3*": [99, 106, 116, 125, 138, 145, 175, 196, 218, 249, 257, 266, 290, 305, 343, 362, 378, 392, 428, 444, 457, 477, 504, 519, 541, 582, 619, 634, 644, 666], "ζ = 1/2": [93, 115, 120, 127, 131, 167, 182, 186, 195, 233, 263, 267, 298, 324, 346, 360, 381, 384, 407, 441, 477, 489, 519, 523, 554, 580, 596, 630, 645, 664]}, "(0, 0, ζ)": {"ζ = 0": [0, 0, 0, 135, 181, 181, 181, 210, 210, 257, 257, 276, 292, 292, 337, 337, 402, 402, 409, 427, 453, 453, 504, 531, 531, 616, 617, 630, 630, 666], "ζ = 3/4*": [58, 60, 99, 132, 153, 154, 176, 217, 224, 256, 259, 261, 296, 308, 333, 349, 402, 404, 414, 428, 450, 451, 513, 541, 542, 613, 620, 621, 624, 669], "ζ = 3/2": [98, 98, 119, 120, 120, 136, 194, 228, 228, 236, 259, 259, 311, 311, 345, 345, 397, 423, 423, 428, 435, 435, 521, 564, 564, 604, 604, 610, 631, 672]}}, "density_of_states": {"bin_width_cm-1": 40, "percent_of_modes": [0, 1, 8, 9, 7, 6, 8, 7, 6, 7, 6, 7, 5, 6, 3, 7, 6]}, "mean_frequency_cm-1": 355, "mean_frequency_by_element_cm-1": {"Co": 204, "In": 174, "Ge": 272, "O": 455}, "debye_temperature_of_the_mean_frequency_K": 682, "widest_gap_cm-1": 9, "branch_groups": [{"branches": 14, "range_cm-1": [0, 324], "kinetic_energy_percent": {"In": 40, "O": 24, "Co": 20, "Ge": 15}}, {"branches": 11, "range_cm-1": [332, 566], "kinetic_energy_percent": {"O": 89}}, {"branches": 4, "range_cm-1": [575, 650], "kinetic_energy_percent": {"O": 95}}, {"branches": 1, "range_cm-1": [659, 672], "kinetic_energy_percent": {"O": 96}}], "zero_point_energy_meV_per_atom": 66.1, "vibrational_free_energy_meV_per_atom": {"50 K": 66, "100 K": 65, "200 K": 56, "298 K": 41, "600 K": -44, "1000 K": -211}, "vibrational_entropy_J_per_K_mol_atoms": {"50 K": 1.0, "100 K": 4.2, "200 K": 11.9, "298 K": 18.8, "600 K": 33.8, "1000 K": 46.0}, "isochoric_heat_capacity_J_per_K_mol_atoms": {"50 K": 2.5, "100 K": 7.4, "200 K": 15.0, "298 K": 19.1, "600 K": 23.2, "1000 K": 24.3}, "isochoric_specific_heat_at_298_K_J_per_g_K": 0.419, "mean_on_site_force_constant_N_per_m": {"Co": 168, "In": 272, "Ge": 383, "O": 214}, "rms_displacement_along_one_axis_at_298_K_Å": {"Co": 0.071, "In": 0.064, "Ge": 0.059, "O": 0.073}, "rms_displacement_along_one_axis_at_0_K_Å": {"Co": 0.04, "In": 0.033, "Ge": 0.033, "O": 0.052}, "rms_displacement_by_axis_at_298_K_Å": {"Co": {"c": 0.08, "perpendicular to c": 0.066}, "In": {"c": 0.071, "perpendicular to c": 0.061}, "Ge": {"c": 0.063, "perpendicular to c": 0.057}, "O": {"c": 0.078, "perpendicular to c": 0.07}}}, "ground_state": {"method": "r²SCAN+U", "program": "dft", "energy_above_hull_meV_per_atom": 40, "magnetic_order": "antiferromagnetic"}, "notes_on_the_results": {"notes": ["The zone's boundary is listed only where a wave doubles the cell. The softest mode there has 72% of its kinetic energy on In, 11% on O and 11% on Co. In moves furthest.", "The forces are those of its calculated antiferromagnetic order at 0 K."]}, "run_times": {"this_property": ["r²SCAN+U single point, 280 runs (spin-polarised): from 10 s (20 atoms, 108 k-points) to 2.6 min (40 atoms, 54 k-points) on 16 vCPUs, summing to 4.0 h.", "PBEsol+U single point, 4 runs (20 atoms, spin-polarised): from 21 s (24 k-points, light settings) to 43 s (48 k-points) on 4 vCPUs (Intel Xeon), summing to 2.1 min.", "PBEsol+U single point (20 atoms, 168 k-points, spin-polarised): 36 s on 16 vCPUs (Intel Xeon).", "PBEsol+U search for the lowest filling of the orbitals, 2 runs (20 atoms, 12 k-points, spin-polarised, light settings): 15 to 21 s each on 4 vCPUs (Intel Xeon).", "PBEsol+U relaxation (20 atoms, 48 k-points, spin-polarised, 6 steps): 22 s on 16 vCPUs (Intel Xeon).", "PBEsol+U single point with band energies, 2 runs (20 atoms, 168 k-points, spin-polarised): 13 s (bands at 7 k-points) and 74 s (bands at 154 k-points) on 16 vCPUs.", "PBEsol+U DFPT permittivity and Born charges with their ground state (20 atoms, 96 k-points, 384-point k-mesh for the field's response in a reduced basis, spin-polarised): 7.3 min on 32 vCPUs (Intel Xeon).", "phonopy, phonon spectrum and thermal properties from given force constants (10 atoms): 6 s on 4 vCPUs (Intel Xeon).", "phonopy, phonon density of states from given force constants (10 atoms): 3 s on 4 vCPUs (Intel Xeon).", "phonopy, phonon dispersion from given force constants (10 atoms): 2 s on 4 vCPUs (Intel Xeon).", "Together these used 69 vCPU-hours."]}}